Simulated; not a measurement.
{"formula": "NiPd9In2", "space_group": "P4/mmm", "property": "relaxed structure and formation energy", "method": {"name": "r²SCAN", "program": "dft", "known_error": "On magnetic metals in our tests, it missed measured formation enthalpies by 0.08 eV per atom and volumes by 2% on average. Its competing phases and elements may have used any of our builds. Put on one zero, their energies agreed within 0.13 meV per atom in nine of ten, but about one magnetic run in fifty ended in another state."}, "notes": ["A learned potential took the relaxation's first steps, and DFT finished it. No distortion of lower symmetry was looked for, except any that an order of spins or orbitals brings, so the crystal may be unstable against one.", "The hull is built from a list of measured and predicted phases of these elements, in the same method. Most of those were relaxed by a learned potential and then loosely by DFT, which in a few left the potential's cell as it was.", "In our tests the cohesive energies of 22 transition metals missed by 0.4 eV per atom on average, and a compound carries its elements' errors in proportion.", "The states at the Fermi level are averaged over about 0.1 eV.", "A label such as Pd1 counts that element's sites, in the structure's order.", "Our list of phases has no other structure of this formula, so none was compared.", "r²SCAN can give a metal moments that are too large, or that the real one lacks, and can choose the wrong order."], "structure": {"cell": {"a": 3.969, "c": 11.664}, "sites": [["Ni", "1a", 0, 0, 0], ["Pd", "1c", 0.5, 0.5, 0], ["Pd", "2e", 0, 0.5, 0.5], ["Pd", "2h", 0.5, 0.5, 0.3267], ["Pd", "4i", 0, 0.5, 0.1555], ["In", "2g", 0, 0, 0.328]], "relaxed_in": "r²SCAN", "before_relaxation": {"source": "a calculated one from the Alexandria database", "space_group": "P4/mmm", "cell": {"a": 3.999, "c": 11.88}, "sites": [["Ni", "1a", 0, 0, 0], ["Pd", "1c", 0.5, 0.5, 0], ["Pd", "2e", 0, 0.5, 0.5], ["Pd", "2h", 0.5, 0.5, 0.327], ["Pd", "4i", 0, 0.5, 0.1558], ["In", "2g", 0, 0, 0.3282]]}}, "values": {"formation_energy_eV_per_atom": -0.299, "energy_above_hull_meV_per_atom": 49, "cohesive_energy_eV_per_atom": 4.16, "band_gap_eV": 0.0, "states_at_fermi_level_per_eV_per_atom": 0.84, "unenhanced_sommerfeld_coefficient_mJ_per_K2_per_mol_of_atoms": 1.97, "density_g_per_cm3": 11.26, "volume_Å3_per_atom": 15.31, "magnetic_order": "antiferromagnetic", "kind_of_order_is_decided_in_this_method": true, "net_moment_μB_per_formula_unit": 0.0, "dimensions_of_bonding": 3, "is_polar": false, "nearest_neighbours_Å": {"Ni–Pd": 2.69, "Pd–Pd": 2.69, "Pd–In": 2.81}, "neighbours": {"Ni": "12 Pd (8 at 2.69 and 4 at 2.81 Å) [cuboctahedron]", "Pd1": "8 Pd at 2.69 Å and 4 Ni at 2.81 Å [cuboctahedron]", "Pd2": "8 Pd (4 at 2.81 and 4 at 2.83 Å) and 4 In at 2.82 Å [cuboctahedron]", "Pd3": "4 In at 2.81 Å and 8 Pd (4 at 2.81 and 4 at 2.83 Å) [cuboctahedron]", "Pd4": "2 Ni at 2.69 Å, 8 Pd (2 at 2.69 and 6 at 2.81 Å) and 2 In at 2.83 Å [cuboctahedron]", "In": "12 Pd (4 at 2.81, 4 at 2.82 and 4 at 2.83 Å) [cuboctahedron]"}, "shortest_distances_of_other_pairs_Å": {"Ni–In": 3.83, "Ni–Ni": 3.97, "In–In": 3.97}, "lowest_mixture_of_other_formulas": [{"formula": "Pd4In", "space_group": "I4/m", "share_of_atoms": 0.833, "formation_energy_eV_per_atom": -0.414, "structure_is_from": "our own calculations"}, {"formula": "NiPd3", "space_group": "P4/mmm", "share_of_atoms": 0.111, "formation_energy_eV_per_atom": -0.023, "structure_is_by_analogy": true}, {"formula": "Ni", "share_of_atoms": 0.056}], "energy_above_that_mixture_meV_per_atom": 49}, "notes_on_the_results": {"notes": ["The formation energy is relative to ferromagnetic fcc Ni, fcc Pd (ferromagnetic in r²SCAN, unlike the real metal; the moments lower that metal by about 10 meV per Pd atom) and tetragonal In."]}, "run_times": {"relaxation_and_ground_state": ["The learned potential PET-OMat, first guess at the structure, which DFT may not use (12 atoms): 13 s on 4 vCPUs (AMD EPYC).", "r²SCAN single point, 5 runs (12 atoms, spin-polarised): from 53 s (50 k-points) to 1.9 min (200 k-points, light settings) on 4 vCPUs (Intel Xeon), summing to 6.7 min.", "r²SCAN single point, 5 runs (spin-polarised): from 16 s (24 atoms, 100 k-points, light settings) to 87 s (24 atoms, 243 k-points) on 16 vCPUs (Intel Xeon), summing to 3.5 min.", "r²SCAN relaxation, 3 runs (spin-polarised): from 97 s (12 atoms, 196 k-points, 7 steps) to 3.5 min (24 atoms, 100 k-points, 5 steps) on 16 vCPUs (Intel Xeon), summing to 7.2 min.", "r²SCAN single point (12 atoms, 243 k-points, light settings): 16 s on 4 vCPUs (Intel Xeon).", "r²SCAN single point, 2 runs (24 atoms, 128 k-points, spin-polarised, light settings): 33 to 45 s each on 16 vCPUs (Intel Xeon).", "r²SCAN single point with band energies (24 atoms, 243 k-points, bands at 65 k-points, spin-polarised): 2.2 min on 16 vCPUs (Intel Xeon).", "Together these used 4.2 vCPU-hours."]}}